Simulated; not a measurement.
{"material": "amorphous Ti₀.₉Y₀.₁O₁.₉₅ on Si", "family": "amorphous insulators on silicon, germanium and other cubic channels", "design": {"channel": "Si", "host": "Ti", "guest": "Y", "share": 0.1, "nitrogen": 0}, "what": "one cell of amorphous Ti₀.₉Y₀.₁O₁.₉₅", "formula": "Ti32Y4O70", "method": "Quenched from the melt with the learned potential PET-MAD, which also gave the vibrations, and relaxed with its cell in r²SCAN (our DFT code). The gap with vibrations is from one snapshot, so its difference from the gap at rest is noisy. A gap is at Γ. It passes over one filled level for every 20 anions, and up to as many empty ones that are spread over fewer than ten atoms. The number of empty levels that are passed over is 3 in r²SCAN, 2 in HSE06, and in dielectric-dependent PBE0 2 at rest and 2 in the snapshot. So those four gaps may not all end on the same level. With 2 empty levels passed over in each, and the same filled ones, the gaps would be 3.48, 4.68, 5.26 and 4.90 eV. Our DFT code is version 0.2.0, and VASP is version 6.6.1, in our patched build r10. PET-MAD gives forces in two ways, as the gradient of its energy and by a quicker direct prediction, which needn't agree with it. This cell was quenched with the gradient, and the glasses in the method's own check against measurements with the direct forces. The optical permittivity is from r²SCAN in VASP.", "check_against_measurements": {"summary": "This method failed its check, against internal photoemission from one group on 12 channels and photoemission from seven groups on silicon. Between channels, a change in the insulator's conduction edge over the channel's valence edge was 0.68 eV off (root mean square), where 0.5 was allowed and predicting no change gives 0.70. A change of insulator was 0.69 eV off for electrons, against 0.64, and 0.87 for holes, against 0.92. Without silica, both were about twice as far off as predicting no change. Against internal photoemission, the conduction edges of insulators other than silica lay 0.5 eV too low on silicon, on average, and 0.5 eV too high on germanium. Barriers for holes were 0.7 eV too high on average, and Al₂O₃'s and HfO₂'s on silicon 0.9 to 2.3 eV too high. Nine of the alloy channels weren't compared, SiGe among them. The channel's gap, which the barrier for electrons subtracts, is unchecked, as are the density, the permittivity and the bonds.", "properties": {}}, "caveats": ["By our own rule, a cell is partly crystallised if its cations' strongest Bragg peak is over half a perfect crystal's. Glassy ones have 0.15 to 0.4 of it, and some lie between.", "The hybrid's gaps of these glasses can miss those of real films by about 2 eV either way. Silica's is 9.9 eV against a measured 8.9 (Afanas'ev and Stesmans, 2000)."], "quench_ps": 14.4, "partly_crystallised": false, "density_g_cm3": 3.51, "optical_permittivity_zz": 4.344, "gap_ev": {"r2scan": 3.529, "hse06": 4.681, "dielectric_dependent_pbe0": 5.257, "dielectric_dependent_pbe0_with_vibrations": 4.904}, "cations": {"Ti": {"anions_around": 5.188, "median_bond_angstrom": 1.891}, "Y": {"anions_around": 7.5, "median_bond_angstrom": 2.357}}, "largest_force_left_ev_angstrom": 0.04, "structure_from_learned_potential": {"lattice_angstrom": [[11.222, 0.0, 0.0], [0.0, 11.222, 0.0], [0.0, 0.0, 11.222]], "sites_fractional": [["O", 0.7851, 0.5447, 0.6341], ["O", 0.9753, 0.4475, 0.7691], ["O", 0.3661, 0.5488, 0.3583], ["O", 0.4405, 0.7459, 0.0178], ["O", 0.1227, 0.2369, 0.2693], ["O", 0.6638, 0.7567, 0.0537], ["Y", 0.3881, 0.9836, 0.4972], ["Y", 0.4314, 0.4355, 0.1952], ["Ti", 0.9416, 0.926, 0.2011], ["O", 0.4596, 0.0936, 0.6498], ["Ti", 0.7358, 0.8986, 0.6187], ["O", 0.5819, 0.4339, 0.0503], ["O", 0.6187, 0.8965, 0.4906], ["Ti", 0.8596, 0.9344, 0.9], ["Ti", 0.4813, 0.091, 0.2143], ["O", 0.819, 0.3296, 0.9018], ["Ti", 0.2042, 0.1932, 0.1362], ["O", 0.5216, 0.2535, 0.2019], ["O", 0.1585, 0.0899, 0.0091], ["O", 0.8475, 0.9017, 0.0705], ["Ti", 0.5369, 0.8057, 0.1425], ["Ti", 0.0306, 0.5472, 0.3571], ["Ti", 0.5638, 0.7587, 0.4002], ["O", 0.9987, 0.1897, 0.5198], ["O", 0.8656, 0.5544, 0.3675], ["O", 0.7959, 0.2928, 0.6671], ["Ti", 0.8374, 0.723, 0.0614], ["O", 0.4213, 0.3689, 0.8179], ["O", 0.2914, 0.3152, 0.0752], ["O", 0.0594, 0.9188, 0.5404], ["Ti", 0.1143, 0.7672, 0.5276], ["O", 0.4267, 0.8081, 0.3066], ["O", 0.6901, 0.6533, 0.4318], ["O", 0.9305, 0.7479, 0.2038], ["Y", 0.6009, 0.7343, 0.8672], ["O", 0.225, 0.108, 0.4707], ["Ti", 0.8334, 0.2101, 0.524], ["O", 0.3771, 0.8827, 0.6682], ["O", 0.6597, 0.7916, 0.6935], ["Ti", 0.3044, 0.4019, 0.9181], ["O", 0.2422, 0.3442, 0.5758], ["O", 0.9629, 0.1833, 0.7956], ["O", 0.3279, 0.3287, 0.3648], ["Ti", 0.7262, 0.4467, 0.0159], ["Ti", 0.8379, 0.6419, 0.5189], ["Ti", 0.0073, 0.3113, 0.8691], ["Ti", 0.8833, 0.1963, 0.0753], ["O", 0.809, 0.1008, 0.9587], ["O", 0.777, 0.5667, 0.1268], ["O", 0.1748, 0.2938, 0.8536], ["Ti", 0.356, 0.7176, 0.639], ["O", 0.7936, 0.0064, 0.7536], ["Ti", 0.2992, 0.6947, 0.3297], ["Ti", 0.1009, 0.0711, 0.5679], ["O", 0.0981, 0.8821, 0.1403], ["O", 0.2515, 0.6814, 0.1805], ["O", 0.4905, 0.3403, 0.5851], ["O", 0.0206, 0.9256, 0.8899], ["O", 0.0898, 0.4185, 0.4297], ["O", 0.9752, 0.6597, 0.0071], ["O", 0.7596, 0.0679, 0.5197], ["O", 0.378, 0.1515, 0.8451], ["Ti", 0.8102, 0.4451, 0.7555], ["Ti", 0.0829, 0.6912, 0.1305], ["O", 0.951, 0.0914, 0.1679], ["O", 0.6528, 0.8572, 0.2763], ["O", 0.6244, 0.2092, 0.7933], ["O", 0.1239, 0.6909, 0.3699], ["O", 0.8493, 0.8, 0.5547], ["O", 0.7801, 0.3148, 0.1372], ["Ti", 0.3238, 0.6591, 0.9402], ["Y", 0.1447, 0.5074, 0.6638], ["O", 0.5695, 0.6493, 0.2426], ["O", 0.0624, 0.5424, 0.2005], ["O", 0.4766, 0.7133, 0.5279], ["O", 0.1725, 0.0804, 0.7102], ["O", 0.3645, 0.5224, 0.0219], ["O", 0.2793, 0.9528, 0.8824], ["Ti", 0.7027, 0.9869, 0.3591], ["O", 0.3243, 0.5533, 0.5942], ["O", 0.5098, 0.0538, 0.3661], ["Ti", 0.483, 0.2453, 0.7213], ["O", 0.4106, 0.6806, 0.7957], ["Ti", 0.3704, 0.4202, 0.509], ["O", 0.0076, 0.6194, 0.5407], ["O", 0.2707, 0.804, 0.4794], ["O", 0.6922, 0.1085, 0.2444], ["O", 0.8624, 0.9496, 0.3389], ["O", 0.7223, 0.5336, 0.8685], ["Ti", 0.7025, 0.5654, 0.2841], ["Ti", 0.6801, 0.2725, 0.2603], ["Ti", 0.2213, 0.1255, 0.8554], ["Ti", 0.1523, 0.9083, 0.98], ["O", 0.2254, 0.5266, 0.848], ["Ti", 0.7807, 0.1718, 0.8062], ["O", 0.8088, 0.7861, 0.8873], ["O", 0.0126, 0.2828, 0.0325], ["O", 0.5121, 0.9648, 0.1173], ["O", 0.7766, 0.2813, 0.3964], ["O", 0.6202, 0.4305, 0.3027], ["O", 0.3181, 0.102, 0.2013], ["Ti", 0.1831, 0.2769, 0.4132], ["O", 0.1852, 0.7446, 0.9744], ["Ti", 0.4238, 0.9852, 0.7886], ["O", 0.5461, 0.9253, 0.8555], ["O", 0.1795, 0.7111, 0.6664]]}, "structure_after_r2scan": {"lattice_angstrom": [[11.294, 0.089, -0.136], [0.089, 11.251, -0.367], [-0.136, -0.367, 11.212]], "sites_fractional": [["O", 0.8004, 0.5458, 0.6344], ["O", 0.9834, 0.4426, 0.7669], ["O", 0.3453, 0.5668, 0.3139], ["O", 0.4411, 0.7439, 0.0155], ["O", 0.1287, 0.2552, 0.2717], ["O", 0.6641, 0.7525, 0.0536], ["Y", 0.3921, 0.9796, 0.5018], ["Y", 0.4439, 0.4464, 0.1861], ["Ti", 0.9362, 0.9398, 0.2004], ["O", 0.4702, 0.0738, 0.6663], ["Ti", 0.7194, 0.8963, 0.622], ["O", 0.5872, 0.4309, 0.0429], ["O", 0.6039, 0.8981, 0.4912], ["Ti", 0.8566, 0.9312, 0.8991], ["Ti", 0.4802, 0.0973, 0.2203], ["O", 0.8334, 0.334, 0.902], ["Ti", 0.2056, 0.2081, 0.1332], ["O", 0.5213, 0.2582, 0.2058], ["O", 0.1572, 0.0937, 0.009], ["O", 0.8402, 0.9101, 0.0688], ["Ti", 0.5338, 0.8084, 0.1427], ["Ti", 0.0312, 0.5423, 0.3643], ["Ti", 0.5597, 0.7538, 0.3925], ["O", 0.994, 0.1899, 0.5217], ["O", 0.8681, 0.5498, 0.3698], ["O", 0.7921, 0.2917, 0.671], ["Ti", 0.8314, 0.7308, 0.0599], ["O", 0.4224, 0.3622, 0.8266], ["O", 0.295, 0.3244, 0.0776], ["O", 0.0534, 0.922, 0.5374], ["Ti", 0.1204, 0.7762, 0.512], ["O", 0.4267, 0.8074, 0.2908], ["O", 0.6927, 0.6572, 0.4281], ["O", 0.9152, 0.7608, 0.2087], ["Y", 0.6038, 0.727, 0.8646], ["O", 0.2196, 0.1074, 0.4677], ["Ti", 0.829, 0.2071, 0.5248], ["O", 0.3784, 0.8701, 0.6648], ["O", 0.6519, 0.7849, 0.6894], ["Ti", 0.3028, 0.4032, 0.9192], ["O", 0.2368, 0.3268, 0.6029], ["O", 0.9686, 0.1828, 0.7875], ["O", 0.332, 0.3285, 0.3967], ["Ti", 0.7309, 0.4447, 0.0114], ["Ti", 0.838, 0.6461, 0.5213], ["Ti", 0.0144, 0.3125, 0.8681], ["Ti", 0.8985, 0.2063, 0.0781], ["O", 0.8267, 0.1063, 0.9586], ["O", 0.7825, 0.5664, 0.1237], ["O", 0.1786, 0.289, 0.8614], ["Ti", 0.3658, 0.7045, 0.6374], ["O", 0.7888, 0.0018, 0.7573], ["Ti", 0.2893, 0.7095, 0.305], ["Ti", 0.1005, 0.0742, 0.5662], ["O", 0.0864, 0.8897, 0.1342], ["O", 0.2264, 0.6982, 0.1545], ["O", 0.5031, 0.3033, 0.6098], ["O", 0.0143, 0.9241, 0.8858], ["O", 0.0988, 0.4264, 0.4524], ["O", 0.9762, 0.6624, 0.0142], ["O", 0.7504, 0.0698, 0.526], ["O", 0.3844, 0.1436, 0.857], ["Ti", 0.8179, 0.4459, 0.7526], ["Ti", 0.0628, 0.6826, 0.1526], ["O", 0.951, 0.104, 0.1784], ["O", 0.6504, 0.8542, 0.2801], ["O", 0.6368, 0.2068, 0.8185], ["O", 0.1117, 0.6942, 0.3524], ["O", 0.8388, 0.807, 0.5557], ["O", 0.7797, 0.3112, 0.1359], ["Ti", 0.3224, 0.6588, 0.932], ["Y", 0.1427, 0.5122, 0.6533], ["O", 0.5716, 0.6438, 0.2363], ["O", 0.0489, 0.5303, 0.2051], ["O", 0.4657, 0.7071, 0.5072], ["O", 0.1821, 0.0779, 0.7058], ["O", 0.3619, 0.5274, 0.0222], ["O", 0.2771, 0.9554, 0.8815], ["Ti", 0.6946, 0.9908, 0.3638], ["O", 0.3366, 0.5354, 0.5919], ["O", 0.5002, 0.06, 0.3717], ["Ti", 0.4927, 0.2259, 0.7481], ["O", 0.418, 0.6713, 0.7907], ["Ti", 0.3736, 0.3813, 0.5524], ["O", 0.0088, 0.6349, 0.5336], ["O", 0.2605, 0.8237, 0.4528], ["O", 0.6776, 0.1052, 0.2492], ["O", 0.8542, 0.966, 0.3372], ["O", 0.725, 0.5305, 0.8677], ["Ti", 0.7091, 0.5654, 0.2781], ["Ti", 0.6815, 0.2707, 0.2579], ["Ti", 0.2267, 0.1185, 0.8588], ["Ti", 0.1462, 0.9076, 0.9802], ["O", 0.2302, 0.5251, 0.8391], ["Ti", 0.7922, 0.171, 0.8093], ["O", 0.8075, 0.7806, 0.8869], ["O", 0.0244, 0.2893, 0.0357], ["O", 0.5085, 0.9643, 0.1217], ["O", 0.7742, 0.2792, 0.3997], ["O", 0.6301, 0.4336, 0.2997], ["O", 0.3191, 0.1173, 0.1969], ["Ti", 0.184, 0.276, 0.4222], ["O", 0.1938, 0.7572, 0.9373], ["Ti", 0.4229, 0.9726, 0.7956], ["O", 0.5448, 0.916, 0.8658], ["O", 0.1971, 0.7089, 0.6419]]}, "run_times": ["r²SCAN and HSE06 on the channel's crystal in our DFT code (8 atoms): 26 s on 16 vCPUs (Intel Xeon).", "melt and quench of the insulator on the channel with PET-MAD, 10 runs (219 atoms): 525 to 1,972 s each on 16 vCPUs (AMD EPYC, Intel Xeon).", "r²SCAN relaxation of the stack in our DFT code, 10 runs (219 atoms): 148 to 426 s each on 16 vCPUs (AMD EPYC, Intel Xeon).", "melt, quench and vibrations of the glass with PET-MAD, on its energy's gradient, 6 runs (106 atoms): 2,043 to 2,252 s each on 4 vCPUs (Intel Xeon).", "r²SCAN relaxation of the glass in our DFT code, 6 runs (106 atoms): 168 to 491 s each on 16 vCPUs (AMD EPYC, Intel Xeon).", "levels of the glass in our DFT code, once with HSE06 and twice with dielectric-dependent PBE0, 6 runs (106 atoms): 276 to 435 s each on 16 vCPUs (AMD EPYC)."]}